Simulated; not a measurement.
{"formula": "RbCuAuCl6", "space_group": "P1", "property": "effective masses", "method": {"name": "r²SCAN+rVV10 without spin–orbit coupling or phonons, as the bare bands' conductivity masses, averaged over each edge's carriers at 300 K", "program": "The DFT code and BoltzTraP2 26.3.1"}, "notes": ["A carrier's mass is the harmonic mean over directions.", "The distance to the next band is the least at one k-point, among the states within 0.1 eV of the edge.", "A density-of-states mass is that of one band with both spins which would hold as many carriers.", "The moments are held in their order, which a real crystal may have lost at 300 K. Another order, even of nearly the same energy, can halve or double a heavy mass.", "Coordinates of k are in the reciprocal axes of the conventional cell.", "The remaining notes are on the crystal's structure and ground state.", "r²SCAN binds monovalent Cu in halides too weakly against divalent Cu and the metal, by 0.3 to 0.5 eV for each Cu atom in our tests against measurement. So it makes the real CuCl, CuBr and CuI unstable, and halides with less Cu too stable.", "Without a U, the gap in r²SCAN+rVV10 of a compound with moments on an open d shell can be several times too narrow.", "r²SCAN+rVV10 can choose the wrong magnetic order, or give one to a crystal that really has none."], "caution": "Some of these results are doubtful; see the notes after them.", "structure": {"cell": {"a": 5.551, "b": 5.883, "c": 8.042, "alpha": 92.23, "beta": 92.94, "gamma": 110.27}, "sites": [["Rb", "1a", 0, 0, 0], ["Cu", "1a", 0.7628, 0.4633, 0.2688], ["Au", "1a", 0.4206, 0.5351, 0.5847], ["Cl", "1a", 0.0293, 0.3188, 0.674], ["Cl", "1a", 0.1696, 0.6114, 0.2118], ["Cl", "1a", 0.422, 0.2124, 0.4051], ["Cl", "1a", 0.4462, 0.8553, 0.7627], ["Cl", "1a", 0.6117, 0.3296, 0.0124], ["Cl", "1a", 0.8125, 0.7527, 0.4813]], "relaxed_in": "r²SCAN+rVV10", "starting_structure": "a calculated one from the Alexandria database"}, "values": {"electron_mass_mₑ": 13, "electron_masses_by_direction_mₑ": {"at 20° from [111]": 8.6, "at 24° from [1−1−1]": 11, "at 5° from [01−1]": 47}, "electron_density_of_states_mass_mₑ": 8.3, "effective_density_of_conduction_states_at_300_K_per_cm3": 6e+20, "conduction_bottom_at": "near k = (−0.04, 0.29, 0.05)", "distance_to_the_next_conduction_band_of_its_spin_eV": 0.31, "distance_to_the_conduction_bottom_of_the_other_spin_eV": 0.33, "hole_mass_mₑ": 16, "hole_masses_by_direction_mₑ": {"at 16° from [10−1]": 10, "at 11° from [101]": 20, "at 9° from b": 24}, "hole_density_of_states_mass_mₑ": 9.9, "effective_density_of_valence_states_at_300_K_per_cm3": 7.8e+20, "valence_top_at": "near k = (0.36, 0.27, 0.32)", "distance_to_the_next_valence_band_of_its_spin_eV": 0.27, "distance_to_the_valence_top_of_the_other_spin_eV": 0.17}, "ground_state": {"method": "r²SCAN+rVV10", "program": "dft", "energy_above_hull_meV_per_atom": 82, "magnetic_order": "ferromagnetic", "kind_of_order_is_decided_in_this_method": false}, "notes_on_the_results": {"notes": ["HSE06 puts the conduction bottom near k = (0.14, 0.42, −0.51), so the electrons' masses may differ from these.", "The gap of these bands, 1.17 eV, is well under HSE06's, 2.63, but HSE06 can overstate the gaps of such compounds, so either may be the nearer.", "The remaining notes are on the crystal's structure and ground state.", "The crystal's relaxation moved far from the starting structure.", "The magnetic order is undecided, since the lowest states are too close to rank with confidence."], "on_the_method": {"known_error": "We have no test on magnets or on bands as narrow as its electrons' and holes', whose masses depend strongly on the functional, and whose real carriers often hop as small polarons."}}, "run_times": {"this_property": ["r²SCAN+rVV10 single point with band energies, 5 runs (9 atoms, 168 k-points, spin-polarised): from 35 s (bands at 2 k-points) to 76 s (bands at 305 k-points) on 16 vCPUs (Intel Xeon), summing to 5.3 min.", "BoltzTraP2, band interpolation and Boltzmann transport (9 atoms, 9 bands, 392 irreducible k-points): 6 s on 4 vCPUs (AMD EPYC).", "Together these used 85 vCPU-minutes."]}}